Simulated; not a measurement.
{"formula": "Cu3(P2O7)2", "space_group": "P2_1/c", "property": "orbital make-up of the electronic states", "method": {"name": "r²SCAN, with Löwdin's projections of the states", "program": "our DFT code", "known_error": "In our tests on 61 crystals, our DFT code and VASP agreed within 0.05 eV on a centre and 1 point on a share nine times in ten, but another choice of orbitals often changes a share by 10 to 60% of itself, and typically moves a centre by 0.1 eV, or by 0.3 for an early metal's d and 0.7 for a metal's p."}, "notes": ["Our DFT code projects the states on free atoms' orbitals, made orthogonal by Löwdin's method, and our own script averages over energy, so counts and shares are approximate.", "A shell's centre is the mean energy of the middle 80% of its filled states, over all its element's atoms, and its marks are the means around their 10% and 90% points. Its count includes its share of the bonds, so a formally empty shell has one too.", "What a shell has below the lowest energy that is counted, as in the 2s bands of N, O and F, is left out, so its count can be short.", "Energies are from the Fermi level, and states are counted down to −12 eV. A shell may have gaps between its marks, so its centre is a mean and needn't be a level. Weight in a distant band can pull a mark far out, and the centre too.", "Densities of states are of both spins, and are converged to about 5%, except beside narrow peaks and in dips. Those at the Fermi level are averaged over about 0.1 eV, so beside a steep edge they take in its tail.", "The rest of the states lies in shells that aren't named, such as most elements' outer s, or in no orbital, as between the atoms. Most metals' empty p shells aren't projected on, so their neighbours' counts and shares take in part of that weight.", "The remaining notes are on the crystal's structure and ground state.", "Without a U, r²SCAN can turn an insulating oxide or halide with moments into a metal.", "r²SCAN can give a metal moments that are too large, or that the real one lacks, and can choose the wrong order."], "caution": "The crystal's structure or ground state is in some doubt; see the notes after the results.", "values": {"filled_shells": {"Cu 3d": {"electrons_per_atom": 9.0, "centre_eV": -2.84, "lower_mark_eV": -5.6, "upper_mark_eV": -1.2}, "P 3p": {"electrons_per_atom": 1.1, "centre_eV": -6.04, "lower_mark_eV": -9.5, "upper_mark_eV": -2.5}, "O 2p": {"electrons_per_atom": 5.0, "centre_eV": -3.75, "lower_mark_eV": -7.7, "upper_mark_eV": -1.1}}, "states_at_the_fermi_level_per_eV_per_atom": 0.12, "mean_states_per_eV_per_atom_in_ranges_from_the_fermi_level": {"−1.5 to 0 eV": 0.57, "−0.3 to 0 eV": 0.16, "0 to 0.3 eV": 0.15, "0 to 1.5 eV": 0.16}, "shares_at_the_fermi_level_percent": {"Cu 3d": 47, "O 2p": 46, "P 3p": 1, "the rest": 6}, "states_at_the_fermi_level_per_eV_per_atom_of_its_element": {"Cu 3d": 0.39, "P 3p": 0.009, "O 2p": 0.081}}, "structure": {"cell": {"a": 6.975, "b": 8.492, "c": 9.28, "beta": 110.31}, "sites": [["Cu", "2a", 0, 0, 0], ["Cu", "4e", 0.1937, 0.1324, 0.5138], ["P", "4e", 0.08, 0.728, 0.7987], ["P", "4e", 0.3921, 0, 0.2923], ["O", "4e", 0.0045, 0.1109, 0.6139], ["O", "4e", 0.0225, 0.2173, 0.8794], ["O", "4e", 0.0923, 0.6059, 0.3534], ["O", "4e", 0.2856, 0.0433, 0.1258], ["O", "4e", 0.3053, 0.6654, 0.8268], ["O", "4e", 0.3623, 0.1257, 0.4012], ["O", "4e", 0.3806, 0.0269, 0.6774]], "relaxed_in": "r²SCAN", "starting_structure": "a calculated one from the Materials Project"}, "ground_state": {"method": "r²SCAN", "program": "our DFT code", "energy_above_hull_meV_per_atom": 57, "magnetic_order": "ferromagnetic"}, "notes_on_the_results": {"notes": ["Within 1.5 eV of the Fermi level the density of states, per eV and atom and averaged over about 0.1 eV, is highest (1.17) at −1.45 eV. Unaveraged, it is under 0.002, as in a gap or a very light band, from about +1.03 to +1.33 eV.", "The remaining notes are on the crystal's structure and ground state.", "Learned potentials relaxed some other structures of this formula and put them higher, and DFT didn't calculate them, so one may still be lower."]}, "run_times": {"this_property": ["Our DFT code, r²SCAN single point with density of states (42 atoms, 120 k-points, 640-point k-mesh for the density of states, spin-polarised): 7.5 min on 16 vCPUs (AMD EPYC)."]}}